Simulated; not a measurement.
{"material": "amorphous SiO₂/largely crystalline HfO₂ with an oxide layer of 50% Be and 50% Ga", "family": "dipole layers between amorphous silica and largely crystalline hafnia", "design": {"dopant": "Be", "codopant": "Ga", "share": 50}, "added_cations_1e14_per_cm2": {"Be": 3.63, "Ga": 3.63}, "method": "Learned potentials made this structure. NEP89 quenched the two films, and PET-MAD relaxed them, and then, with every mass set to 25 u, melted the middle of the stack at 5000 K, held it at 3200 K for 4.5 ps, cooled it to 1400 K in 9 ps and then to 100 K, and relaxed it. r²SCAN at 500 eV (PAW, Γ point, dipole correction) then relaxed it for up to 12 steps, towards 0.12 eV/Å. Atoms tagged 0 stayed where the potentials put them, and those tagged 2 moved as one body. The undoped stacks' and crystalline oxides' values were calculated beforehand in the DFT code, with the same PAW files. A threshold shift is the vacuum step of a blank, which is the same stack with a layer of HfO₂, less this stack's.", "check_against_measurements": "This method missed its check: for six elements, differences between mean shifts were 0.32 V off, where 0.25 was allowed and predicting no change gives 0.44. That supports a large change's direction, and not its size. The other quantities are unchecked. No measured shift was compared for Be. No measured shift was compared for Ga.", "limits": "There is no silicon channel, gate metal or fixed charge, and the layer was put at the interface by hand. The potentials have no explicit long-range electrostatics. PET-MAD's energies favour large dipoles more than r²SCAN's do, so it probably exaggerates differences between layers. The slab's free faces can set its gap. The melt's height is fixed by an assumed volume for each oxide, which the added thickness mostly repeats.", "note": "This is one small glass. Its step scatters from glass to glass by 0.6 to 1.2 V, depending on the layer, so only the mean of many is a prediction. A state's shares are as the DFT code divides it among the atoms, and another division would give other shares.", "zero_of_the_shifts": "The blank only adds HfO₂ to HfO₂, which should shift nothing, yet its vacuum step lies 0.26 ± 0.05 V from that of the stack with no layer, for an unknown cause. So the zero of these shifts is unsure by about that much, and those from the blank were mostly more negative than the measured ones.", "threshold_shift_of_all_cells_V": {"mean": 0.03, "standard_error": 0.076, "cells": 126, "mean_from_the_stack_with_no_layer": 0.293}, "r2SCAN": {"vacuum_step_hafnia_less_silica_eV": -1.153, "slab_gap_eV": 4.103, "highest_filled_state_shares": {"Si": 0.02, "O": 0.93, "Hf": 0.01, "Be": 0.02, "Ga": 0.02}, "lowest_empty_state_shares": {"Si": 0.01, "O": 0.43, "Hf": 0.53, "Be": 0.01, "Ga": 0.01}, "threshold_shift_V": -0.387, "largest_force_left_eV_per_angstrom": 0.106, "dopants": {"Be": {"effective_coordination_number": 3.5, "oxygen_bond_angstrom": 1.602, "share_of_its_oxygens_on_Si": 0.5, "share_of_its_oxygens_on_Hf": 0.71}, "Ga": {"effective_coordination_number": 4.15, "oxygen_bond_angstrom": 1.87, "share_of_its_oxygens_on_Si": 0.25, "share_of_its_oxygens_on_Hf": 0.75}}, "Si_O_Si_bridges": 41, "oxygens_on_one_Si": 14, "O_O_bonds": 0}, "structure_from_the_learned_potentials": {"cell_angstrom": [10.5, 10.5, 29.0], "elements": "Si O Si O O O O Si Si Si O Si Si O O O O O Si O O O Si Si O O Si O O Si Si O Si O O O O O Si O O Si O O O O O Si Si O O O O Si Si O O O O O O Si Si O O O O Si O Si O O O Hf Hf O Hf Hf O Hf Hf O O O O O O O O O Hf Hf Hf O O O O O O O Hf Hf Hf Hf O O O O Hf O O O Hf O O Hf O O O O O Hf O O O O O Hf O O O O Hf O Hf Hf Hf Hf O O O O O Hf Be Ga O O O O O O O Be O O O Be Ga Be Ga Ga", "tags": "111110010000110110011101010101100001001110000101001011000001110010111011222111211211211111222111121211121212111112122212112122121112111112111221111111111111111111", "positions_angstrom": [[6.366, 7.083, 9.924], [1.998, 7.88, 16.957], [0.988, 3.86, 10.87], [4.641, 2.95, 12.832], [7.218, 0.539, 10.129], [4.228, 0.771, 6.353], [3.615, 0.023, 8.708], [0.13, 6.699, 10.476], [8.544, 1.323, 6.469], [1.654, 8.799, 6.973], [7.317, 7.693, 6.45], [6.32, 3.353, 6.505], [7.978, 6.235, 12.189], [7.343, 3.363, 10.359], [10.498, 6.438, 8.894], [6.666, 6.192, 11.258], [9.201, 6.746, 11.273], [3.289, 8.769, 6.804], [4.272, 9.977, 7.322], [6.612, 8.595, 10.501], [10.354, 0.724, 16.712], [7.808, 7.188, 13.494], [1.027, 1.058, 6.184], [5.939, 3.227, 9.49], [3.034, 5.487, 8.37], [4.684, 2.581, 10.316], [7.544, 6.204, 7.093], [0.947, 5.468, 11.158], [8.376, 9.32, 8.333], [3.825, 3.364, 11.512], [8.407, 3.357, 11.59], [3.107, 3.1, 7.479], [0.102, 6.146, 7.314], [7.594, 2.522, 5.92], [7.888, 10.376, 6.053], [9.646, 10.283, 10.348], [9.104, 5.886, 6.786], [1.35, 9.315, 8.515], [10.063, 1.435, 15.236], [0.806, 8.128, 10.651], [2.111, 7.957, 14.304], [2.081, 4.222, 8.014], [1.308, 1.248, 7.79], [0.946, 4.78, 7.007], [2.177, 1.953, 5.406], [9.964, 3.314, 11.139], [8.712, 1.345, 8.113], [6.686, 10.021, 11.292], [7.343, 9.203, 7.053], [6.665, 4.953, 6.512], [4.075, 0.699, 14.159], [1.139, 9.95, 5.926], [5.337, 0.107, 12.006], [4.15, 5.562, 9.552], [8.544, 0.18, 9.237], [5.803, 9.532, 7.445], [6.145, 2.661, 7.983], [0.892, 7.412, 6.665], [7.179, 6.339, 8.672], [8.177, 4.662, 12.645], [1.323, 3.638, 9.31], [0.513, 9.688, 11.048], [2.012, 0.276, 8.901], [4.918, 3.121, 5.668], [3.77, 4.946, 11.014], [10.025, 1.533, 5.824], [1.547, 0.36, 10.456], [2.231, 6.998, 15.542], [5.414, 4.692, 9.103], [3.613, 2.255, 6.179], [4.76, 7.06, 9.635], [7.72, 9.99, 12.564], [2.073, 9.683, 21.745], [9.079, 8.012, 22.875], [0.34, 5.575, 21.267], [1.062, 5.863, 15.601], [9.093, 2.65, 20.708], [7.463, 3.331, 14.711], [9.089, 4.586, 21.773], [2.788, 1.589, 15.452], [6.939, 5.167, 17.441], [7.33, 6.767, 23.003], [7.139, 6.275, 19.289], [7.286, 1.168, 20.542], [5.577, 1.62, 22.45], [9.031, 0.469, 14.386], [5.99, 7.014, 17.132], [7.358, 8.82, 15.413], [2.436, 0.034, 16.795], [5.684, 1.802, 18.735], [3.82, 0.284, 22.282], [7.321, 0.284, 22.294], [5.577, 8.02, 22.869], [3.58, 8.969, 19.092], [3.833, 3.641, 20.274], [9.268, 2.862, 15.136], [4.636, 1.478, 16.622], [3.832, 9.206, 23.585], [7.436, 0.654, 16.637], [9.08, 1.616, 22.465], [7.358, 0.476, 18.566], [9.018, 8.956, 14.069], [3.766, 0.456, 18.409], [3.84, 5.579, 21.265], [2.24, 5.425, 18.025], [2.079, 1.62, 22.447], [6.988, 3.211, 16.654], [2.068, 7.113, 21.069], [5.875, 10.476, 15.735], [3.861, 1.057, 20.42], [8.986, 1.697, 18.83], [6.918, 5.312, 15.293], [2.054, 2.654, 20.667], [5.59, 4.592, 21.762], [1.013, 1.495, 14.553], [0.319, 0.282, 22.292], [5.57, 7.112, 21.063], [3.829, 6.765, 23.006], [6.474, 1.46, 14.265], [0.325, 9.202, 23.594], [2.086, 1.787, 18.706], [5.546, 7.92, 18.995], [7.319, 9.205, 23.594], [2.924, 3.435, 15.874], [2.089, 4.59, 21.764], [0.33, 6.761, 23.012], [7.337, 3.711, 20.142], [7.345, 5.576, 21.265], [0.317, 3.705, 20.184], [10.271, 8.742, 15.461], [5.483, 9.755, 17.727], [5.579, 9.685, 21.733], [6.184, 7.273, 15.108], [7.504, 8.948, 19.114], [0.326, 5.242, 17.328], [9.055, 7.565, 18.99], [5.588, 2.7, 20.687], [2.076, 8.015, 22.874], [4.043, 6.469, 19.334], [0.308, 6.328, 19.289], [0.326, 1.248, 20.531], [9.082, 7.109, 21.067], [9.073, 9.679, 21.748], [2.267, 7.334, 18.95], [5.559, 2.696, 17.367], [0.782, 9.452, 16.825], [3.741, 6.312, 15.678], [0.121, 3.394, 17.338], [8.06, 2.262, 12.686], [0.174, 9.383, 12.672], [5.038, 8.77, 14.417], [10.487, 8.824, 18.425], [8.908, 6.099, 17.471], [1.618, 8.747, 13.146], [2.664, 9.216, 12.183], [2.196, 3.097, 11.67], [5.091, 4.269, 17.661], [7.864, 0.888, 13.353], [3.541, 4.817, 16.838], [5.141, 1.539, 13.251], [0.253, 1.814, 18.234], [4.096, 9.632, 13.06]]}, "structure_after_r2SCAN": {"cell_angstrom": [10.5, 10.5, 29.0], "elements": "Si O Si O O O O Si Si Si O Si Si O O O O O Si O O O Si Si O O Si O O Si Si O Si O O O O O Si O O Si O O O O O Si Si O O O O Si Si O O O O O O Si Si O O O O Si O Si O O O Hf Hf O Hf Hf O Hf Hf O O O O O O O O O Hf Hf Hf O O O O O O O Hf Hf Hf Hf O O O O Hf O O O Hf O O Hf O O O O O Hf O O O O O Hf O O O O Hf O Hf Hf Hf Hf O O O O O Hf Be Ga O O O O O O O Be O O O Be Ga Be Ga Ga", "tags": "111110010000110110011101010101100001001110000101001011000001110010111011222111211211211111222111121211121212111112122212112122121112111112111221111111111111111111", "positions_angstrom": [[6.347, 7.086, 9.895], [2.013, 7.861, 16.757], [1.004, 3.876, 10.871], [4.699, 3.003, 12.801], [7.198, 0.552, 10.083], [4.228, 0.771, 6.353], [3.615, 0.023, 8.708], [0.124, 6.705, 10.468], [8.544, 1.323, 6.469], [1.654, 8.799, 6.973], [7.317, 7.693, 6.45], [6.32, 3.353, 6.505], [7.955, 6.212, 12.128], [7.365, 3.406, 10.275], [10.498, 6.438, 8.894], [6.615, 6.194, 11.236], [9.17, 6.721, 11.21], [3.289, 8.769, 6.804], [4.272, 9.977, 7.322], [6.611, 8.597, 10.436], [10.366, 0.733, 16.52], [7.791, 7.164, 13.422], [1.027, 1.058, 6.184], [5.932, 3.254, 9.469], [3.034, 5.487, 8.37], [4.675, 2.624, 10.298], [7.544, 6.204, 7.093], [0.949, 5.484, 11.156], [8.376, 9.32, 8.333], [3.842, 3.418, 11.506], [8.416, 3.349, 11.508], [3.107, 3.1, 7.479], [0.102, 6.146, 7.314], [7.594, 2.522, 5.92], [7.888, 10.376, 6.053], [9.64, 10.307, 10.347], [9.104, 5.886, 6.786], [1.35, 9.315, 8.515], [10.046, 1.459, 15.058], [0.762, 8.146, 10.633], [2.154, 8.028, 14.156], [2.081, 4.222, 8.014], [1.308, 1.248, 7.79], [0.946, 4.78, 7.007], [2.177, 1.953, 5.406], [9.981, 3.317, 11.106], [8.712, 1.345, 8.113], [6.639, 10.023, 11.218], [7.343, 9.203, 7.053], [6.665, 4.953, 6.512], [4.007, 0.719, 13.987], [1.139, 9.95, 5.926], [5.28, 0.131, 11.88], [4.147, 5.585, 9.538], [8.544, 0.18, 9.237], [5.803, 9.532, 7.445], [6.145, 2.661, 7.983], [0.892, 7.412, 6.665], [7.179, 6.339, 8.672], [8.158, 4.638, 12.573], [1.343, 3.638, 9.316], [0.524, 9.718, 11.032], [2.012, 0.276, 8.901], [4.918, 3.121, 5.668], [3.783, 4.996, 11.012], [10.025, 1.533, 5.824], [1.511, 0.426, 10.427], [2.279, 7.009, 15.339], [5.406, 4.716, 9.077], [3.613, 2.255, 6.179], [4.746, 7.085, 9.597], [7.652, 9.964, 12.495], [2.108, 9.667, 21.519], [9.114, 7.996, 22.649], [0.375, 5.559, 21.041], [1.138, 5.851, 15.346], [9.126, 2.638, 20.492], [7.409, 3.319, 14.537], [9.123, 4.57, 21.546], [2.761, 1.621, 15.288], [6.956, 5.145, 17.26], [7.364, 6.751, 22.777], [7.185, 6.27, 19.081], [7.328, 1.176, 20.331], [5.612, 1.604, 22.224], [9.017, 0.463, 14.248], [5.988, 7.0, 16.972], [7.28, 8.793, 15.288], [2.435, 0.014, 16.612], [5.718, 1.796, 18.533], [3.855, 0.268, 22.056], [7.356, 0.268, 22.068], [5.611, 8.004, 22.643], [3.589, 8.954, 18.882], [3.867, 3.628, 20.063], [9.229, 2.874, 14.949], [4.618, 1.476, 16.448], [3.866, 9.19, 23.359], [7.449, 0.628, 16.444], [9.114, 1.6, 22.239], [7.393, 0.476, 18.36], [8.962, 8.945, 13.99], [3.773, 0.442, 18.204], [3.874, 5.563, 21.039], [2.272, 5.428, 17.785], [2.113, 1.604, 22.221], [7.004, 3.188, 16.491], [2.103, 7.097, 20.842], [5.868, 10.443, 15.575], [3.879, 1.044, 20.202], [9.018, 1.715, 18.61], [6.84, 5.284, 15.121], [2.09, 2.644, 20.45], [5.625, 4.576, 21.536], [0.993, 1.536, 14.371], [0.353, 0.266, 22.066], [5.605, 7.096, 20.837], [3.864, 6.749, 22.78], [6.446, 1.425, 14.129], [0.36, 9.186, 23.368], [2.116, 1.812, 18.48], [5.569, 7.919, 18.799], [7.354, 9.189, 23.368], [2.987, 3.48, 15.598], [2.124, 4.574, 21.538], [0.365, 6.745, 22.786], [7.371, 3.71, 19.902], [7.379, 5.56, 21.039], [0.352, 3.69, 19.962], [10.223, 8.696, 15.362], [5.497, 9.758, 17.56], [5.613, 9.669, 21.507], [6.086, 7.234, 14.955], [7.539, 8.938, 18.897], [0.36, 5.257, 17.071], [9.092, 7.547, 18.767], [5.623, 2.691, 20.468], [2.11, 7.999, 22.648], [4.074, 6.459, 19.118], [0.331, 6.299, 19.054], [0.359, 1.228, 20.309], [9.117, 7.093, 20.841], [9.108, 9.663, 21.522], [2.292, 7.318, 18.732], [5.567, 2.689, 17.18], [0.797, 9.453, 16.648], [3.813, 6.349, 15.454], [0.19, 3.408, 17.092], [8.02, 2.225, 12.55], [0.144, 9.407, 12.637], [5.008, 8.786, 14.235], [10.538, 8.818, 18.264], [8.931, 6.086, 17.237], [1.579, 8.784, 13.028], [2.579, 9.275, 12.021], [2.22, 3.135, 11.68], [5.1, 4.257, 17.472], [7.83, 0.866, 13.25], [3.584, 4.827, 16.616], [5.12, 1.532, 13.137], [0.284, 1.839, 18.015], [4.02, 9.648, 12.919]]}, "run_times": ["melt and quench of 2 cells with the learned potential PET-MAD, 64 runs (162 atoms): 2,162 to 5,181 s each on 4 vCPUs (AMD EPYC, Intel Xeon).", "r²SCAN relaxation, 127 runs (162 atoms): 99 to 544 s each on 16 vCPUs (AMD EPYC, Intel Xeon).", "HSE06 single point, 4 runs (162 atoms): 390 to 727 s each on 16 vCPUs (AMD EPYC, Intel Xeon)."]}